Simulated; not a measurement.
{"formula": "Ag4Ni2F9", "space_group": "C2/c", "property": "electric field gradients and quadrupole couplings", "method": {"name": "r²SCAN+U (U = 2.4 eV on Ni)", "program": "our DFT code", "known_error": "In our tests on 74 crystals, none a known magnet or with a U, 83 quadrupole couplings lay typically 10% from the measured ones, but small ones can be far off, and in four salts with nearly degenerate d orbitals Fe's Mössbauer splittings were mostly 1.6 to 3 times too large."}, "notes": ["The gradients are for atoms at rest. Vzz is the tensor's principal value of largest size. A coupling is the size of eQVzz/h, for the isotope's tabulated quadrupole moment Q (Stone, IAEA, INDC(NDS)-0833, 2021). A site's number counts its element's sites in the structure's order.", "The gradient at Ni is less sure than the known error says. In our repeats of gradients over 0.3 × 10²¹ V/m² that passed our other checks, our DFT code's and VASP's sizes differed by over a quarter at 17 of 48 sites of Ni and 12 of 44 of Ir, against 4% of all others.", "The gradients are those of the magnetic state, whose order, uneven filling of the orbitals or slight distortion can give a site a gradient or an asymmetry that the structure's symmetry forbids. Where it makes a site's atoms differ, the largest is given. An NQR line leaves out the hyperfine field of that order, which would split it.", "The remaining notes are on the crystal's structure and ground state.", "r²SCAN+U can choose the wrong magnetic order, or give one to a crystal that really has none."], "caution": "Some of these results are doubtful; see the notes after them.", "values": {"sites": {"Ag1": {"Vzz_1e21_V_per_m2": 4.42, "asymmetry": 0.51}, "Ag2": {"Vzz_1e21_V_per_m2": -2.98, "asymmetry": 0.24}, "Ni": {"Vzz_1e21_V_per_m2": 0.52, "asymmetry": 0.46, "Vzz_axis": "towards a neighbouring F", "isotope": "61Ni", "quadrupole_coupling_size_MHz": 2.05, "highest_NQR_line_MHz": 1.06}, "F1": {"Vzz_1e21_V_per_m2": -4.91, "asymmetry": 0.13}, "F2": {"Vzz_1e21_V_per_m2": -8.52, "asymmetry": 0.58}, "F3": {"Vzz_1e21_V_per_m2": -4.85, "asymmetry": 0.1}, "F4": {"Vzz_1e21_V_per_m2": 6.65, "asymmetry": 0.94}, "F5": {"Vzz_1e21_V_per_m2": -6.86, "asymmetry": 0.84}}}, "structure": {"cell": {"a": 9.985, "b": 5.706, "c": 14.872, "beta": 96.17}, "sites": [["Ag", "8f", 0.1632, 0.0182, 0.1862], ["Ag", "8f", 0.1787, 0.0312, 0.4823], ["Ni", "8f", 0.0052, 0.4898, 0.845], ["F", "4e", 0, 0.7693, 0.25], ["F", "8f", 0.0019, 0.2019, 0.4078], ["F", "8f", 0.1317, 0.3737, 0.2564], ["F", "8f", 0.1394, 0.3306, 0.5999], ["F", "8f", 0.1599, 0.3555, 0.9222]], "relaxed_in": "r²SCAN+U (U = 2.4 eV on Ni)", "starting_structure": "a calculated one from the Alexandria database"}, "ground_state": {"method": "r²SCAN+U", "program": "our DFT code", "energy_above_hull_meV_per_atom": 64, "magnetic_order": "ferromagnetic", "kind_of_order_is_decided_in_this_method": false}, "notes_on_the_results": {"notes": ["By Löwdin's projections, Ni's d orbitals hold 8.19 electrons, and dxy + dx²−y² − (dxz + dyz)/2 − dz² is 0.00, with z along the axis of Vzz. These counts move charge from anions to cations, so they compare only between sites with like neighbours, and to about 0.03 electron. A positive imbalance makes Vzz more positive, but uneven p orbitals, which aren't counted, often outweigh it.", "At Ag1, Ag2, F1, F2, F3, F4 and F5, a coarser mesh of k-points may change the gradient by up to a quarter, or by 0.04 × 10²¹ V/m² where it is small.", "Where the asymmetry is near 1, Vzz's sign and axis say little.", "The remaining notes are on the crystal's structure and ground state.", "The magnetic order is undecided, since the lowest states are too close to rank with confidence.", "The electrons with a U may settle in several states, and this is the lowest that a search found in this cell.", "The ground state's Fermi level lies about 0.1 eV below a gap of about 1.8 eV, with 2 holes between them for every 30 atoms.", "The crystal comes out as a metal with its U, which suits insulators: a U favours moments, and an order of charges or orbitals that would open a gap can be missed."]}, "run_times": {"this_property": ["Our DFT code, r²SCAN+U single point with electric field gradients, 2 runs (30 atoms, spin-polarised): 2.6 min (144 k-points) and 3.2 min (243 k-points) on 16 vCPUs (Intel Xeon).", "Our DFT code, r²SCAN+U single point (30 atoms, 225 k-points, spin-polarised): 4.9 min on 16 vCPUs (Intel Xeon).", "Together these used 2.9 vCPU-hours."]}}